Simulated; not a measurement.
{"formula": "U3Np2P2", "space_group": "C2/m", "property": "plasma frequency and Fermi velocity", "method": {"name": "r²SCAN", "program": "The DFT code and BoltzTraP2 26.3.1", "known_error": "In our tests on 28 metals, its plasma frequencies missed the measured ones by 13% in the median and were mostly too high, most of all in the magnets Fe and FeSn, at 1.7 and 2.6 times the measured."}, "notes": ["BoltzTraP2 interpolated the bands from 574 irreducible k-points. The sums over the Fermi surface are at 300 K, without spin–orbit coupling. The plasma frequency is Drude's, unscreened. All electrons are taken to have one mean free path λ, which isn't calculated. Correlations that make electrons heavier are left out.", "In reality an actinide's 5f bands are much changed by spin–orbit coupling and by correlation, which are left out, so these figures are only a rough guide wherever those bands reach the Fermi level.", "These are the figures of the magnetic order that is given, and can change much with that order.", "The remaining notes are on the crystal's structure and ground state.", "A partly filled 5f shell has several states in r²SCAN, and a calculation can end in one that is up to 0.1 eV per atom above the lowest, with another gap and another ranking of the magnetic orders. In our tests, r²SCAN's volumes for metals with moments on uranium, plutonium or americium ran from 6% too small to 15% too large.", "The ground state's moments on uranium and neptunium are the spins alone, without the orbital moments that spin–orbit coupling brings. The real moments on uranium and neptunium, and their order, may be quite different, and in many such metals they vanish.", "DFT can miss strong correlation in the 5f bands of uranium and neptunium, so the real states at the Fermi level may be quite different.", "r²SCAN can give a metal moments that are too large, or that the real one lacks, and can choose the wrong order."], "caution": "The crystal's structure or ground state is in some doubt; see the notes after the results.", "values": {"plasma_frequency_eV": 0.9, "rms_fermi_velocity_1e5_m_per_s": 0.95, "resistivity_times_mean_free_path_1e-16_ohm_m2": 62.5, "lowest_plasma_frequency_eV": 0.73, "highest_plasma_frequency_eV": 1.13, "resistivity_times_mean_free_path_along_best_axis_1e-16_ohm_m2": 43.1, "resistivity_times_mean_free_path_along_worst_axis_1e-16_ohm_m2": 86.3}, "structure": {"cell": {"a": 10.836, "b": 3.78, "c": 6.873, "beta": 101.18}, "sites": [["U", "2a", 0, 0, 0], ["U", "4i", 0.3547, 0, 0.2286], ["Np", "4i", 0.1136, 0, 0.5223], ["P", "4i", 0.3472, 0, 0.7773]], "relaxed_in": "r²SCAN", "starting_structure": "a calculated one from the Alexandria database"}, "ground_state": {"method": "r²SCAN", "program": "dft", "energy_above_hull_meV_per_atom": 212, "magnetic_order": "antiferromagnetic"}, "notes_on_the_results": {"notes": ["The plasma frequency is 1.13 eV at 8° from [101], 0.78 along b and 0.73 at 18° from [10−1], with a root mean square of 0.90. On their own k-mesh, these sums have 0.67 states per eV and atom at the Fermi level.", "The resistivity times λ is 43.1 × 10⁻¹⁶ Ω m² at 4° from [101], 76.0 along b and 86.3 at 22° from [10−1], with a harmonic mean of 62.5.", "The remaining notes are on the crystal's structure and ground state.", "Spin–orbit coupling takes the ground state's density of states at the Fermi level from 0.81 to 1.41 per eV per atom. So large a change may come from a sharp peak, and is then unreliable."]}, "run_times": {"this_property": ["r²SCAN single point with band energies, 6 runs (14 atoms, 432 k-points, spin-polarised): from 3.8 min (bands at 221 k-points) to 7.1 min (bands at 320 k-points) on 16 vCPUs (Intel Xeon), summing to 31 min.", "BoltzTraP2, band interpolation and Boltzmann transport, 3 runs (14 atoms, 30 bands): from 6 s (221 irreducible k-points) to 8 s (574 irreducible k-points) on 4 vCPUs (AMD EPYC), summing to 21 s.", "Together these used 8.2 vCPU-hours."]}}